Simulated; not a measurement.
{"formula": "HfS2", "space_group": "P2_1/m", "property": "dielectric response", "method": {"name": "r²SCAN perturbation theory, at 0 K", "program": "dft", "known_error": "In our tests against measurements, in r²SCAN, electronic permittivities over 5, in transition metals' compounds, were typically 16% too high (12 crystals), and static ones under 20 in those compounds were 13% off (10, mostly measured at room temperature)."}, "notes": ["In our tests on crystals that have gaps under 1.5 eV and no Pb or Bi, the electronic permittivity was up to 40% off.", "The indices and the reflectance, at normal incidence, hold well below the gap and above the vibrations, and the polarisability is by Clausius and Mossotti's relation. A single permittivity is a mean over directions, and the single index and the reflectance follow from the mean electronic permittivity. The principal indices are listed lowest first, and the birefringence is their spread.", "Tensors have x along a and y in the plane of a and b, and a Born tensor is that of the atom at its site's listed position, with a row for each direction of the field. An element's sites are numbered in the structure's order.", "The listed frequencies are harmonic, at Γ and transverse, with each degenerate set given once. Stability away from Γ wasn't calculated.", "The values leave out spin–orbit coupling.", "The remaining notes are on the crystal's structure and ground state.", "The gap in r²SCAN is typically 20 to 30% too narrow, by our tests."], "caution": "Some of these results are doubtful; see the notes after them.", "values": {"static_permittivity": 16.1, "electronic_permittivity": 8.71, "ionic_permittivity": 7.41, "refractive_index": 2.95, "principal_refractive_indices": [2.821, 2.919, 3.108], "birefringence": 0.287, "reflectance_below_the_gap": 0.244, "electronic_polarisability_Å3_per_formula_unit": 10.4, "static_permittivity_tensor": [[13.3, 0, -1.5], [0, 16.3, 0], [-1.5, 0, 18.8]], "electronic_permittivity_tensor": [[7.97, 0, -0.15], [0, 8.52, 0], [-0.15, 0, 9.65]], "born_charges_e": [{"site": "Hf", "mean": 4.65, "tensor": [[3.72, 0, -0.27], [0, 4.87, 0], [-0.31, 0, 5.37]]}, {"site": "S1", "mean": -2.46, "tensor": [[-2.83, 0, 0.36], [0, -2.16, 0], [0.35, 0, -2.4]]}, {"site": "S2", "mean": -2.19, "tensor": [[-0.9, 0, -0.09], [0, -2.71, 0], [-0.05, 0, -2.97]]}], "infrared_active_frequencies_cm-1": [200, 212, 232, 254, 267, 361], "permittivity_that_each_adds": [1.15, 1.1, 3.02, 1.43, 0.65, 0.06], "other_optical_frequencies_cm-1": [88, 90, 135, 236, 247, 304, 310, 316, 343], "highest_polar_longitudinal_frequency_cm-1": 368}, "measured": ["Measured on HfS2 (CdI2 type, P-3m1): electronic permittivity 5.3 (in the basal plane, 298 K, infrared reflectance).", "Measured on HfS2 (P-3m1): electronic permittivity 6.3 (in the basal plane, FTIR micro-reflectance).", "Measured on HfS2 (P-3m1): electronic permittivity 6.2 (in the basal plane).", "Measured on HfS2 (1T, P-3m1): highest zone-centre phonon 340.2 cm⁻¹ (300 K, Raman scattering).", "Measured on HfS2 (P-3m1): highest zone-centre phonon 336 cm⁻¹ (single crystal, Raman scattering).", "Measured on HfS2 (P-3m1): refractive index 2.49.", "Measured on HfS2 (CdI2 type, P-3m1): static permittivity 23.1 (in the basal plane, 298 K, infrared reflectance).", "Measured on HfS2 (CdI2 type, P-3m1): static permittivity 23.1 (in the basal plane, 298 K, from oscillator fit to reflectance, infrared reflectance)."], "structure": {"cell": {"a": 5.064, "b": 3.813, "c": 6.559, "beta": 107.84}, "sites": [["Hf", "2e", 0.1412, 0.25, 0.274], ["S", "2e", 0.7253, 0.25, 0.4321], ["S", "2e", 0.7335, 0.25, 0.9334]], "relaxed_in": "r²SCAN", "starting_structure": "a calculated one from the Alexandria database"}, "ground_state": {"method": "r²SCAN", "program": "dft", "energy_above_hull_meV_per_atom": 80, "magnetic_order": "none"}, "notes_on_the_results": {"notes": ["The k-mesh may be coarse for the vibrations. It wasn't refined further, since a small error in their forces would change the static permittivity by under 4%.", "Of the 7.41 that the ions add to the mean permittivity, 3.02 comes from the vibration at 232 cm⁻¹ (kinetic energy 74% S and 26% Hf), 1.43 from that at 254 cm⁻¹ (85% S and 15% Hf) and 1.15 from that at 200 cm⁻¹ (89% S and 11% Hf). The polar vibrations' mean frequency, weighted by what each adds and taken over inverse squares, is 229 cm⁻¹.", "The lowest optical vibration's kinetic energy is 93% Hf, and the highest one's 100% S.", "The structure's symmetry forbids piezoelectricity.", "The remaining notes are on the crystal's structure and ground state.", "The crystal lies 80 meV per atom above another structure of this formula, one from the Materials Project in space group P-3m1."]}, "run_times": {"this_property": ["r²SCAN DFPT Γ-point phonons, permittivity and Born charges with their ground state (6 atoms, 120 k-points, further k-points of its own for the field's response): 29 s on 16 vCPUs (Intel Xeon)."]}}